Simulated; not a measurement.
{"formula": "Y2O2(CO3)", "space_group": "Ama2", "property": "effective masses", "method": {"name": "r²SCAN without spin–orbit coupling or phonons, as the bare bands' conductivity masses, averaged over each edge's carriers at 300 K", "program": "The DFT code and BoltzTraP2 26.3.1", "known_error": "In our tests against HSE06 with spin–orbit coupling, r²SCAN's mean masses were 8% off for the electrons of 12 semiconductors and 13% off for the holes of nine, which were mostly too light."}, "notes": ["A carrier's mass is the harmonic mean over directions.", "The distance to the next band is the least at one k-point, among the states within 0.1 eV of the edge.", "Coordinates of k are in the reciprocal axes of the conventional cell.", "The remaining notes are on the crystal's structure and ground state.", "The gap in r²SCAN is typically 20 to 30% too narrow, by our tests."], "caution": "Some of these results are doubtful; see the notes after them.", "structure": {"cell": {"a": 15.093, "b": 6.591, "c": 3.899}, "sites": [["Y", "8c", 0.0933, 0.1672, 0], ["C", "4b", 0.25, 0.0359, 0.3851], ["O", "4b", 0.25, 0.1265, 0.0981], ["O", "8c", 0.0575, 0.3315, 0.5021], ["O", "8c", 0.1744, 0.4929, 0.0208]], "relaxed_in": "r²SCAN", "starting_structure": "a calculated one from the Open Quantum Materials Database"}, "values": {"electron_mass_mₑ": 1.1, "electron_masses_by_direction_mₑ": {"along b": 0.87, "along c": 0.89, "along a": 2.6}, "electron_density_of_states_mass_mₑ": 1.9, "effective_density_of_conduction_states_at_300_K_per_cm3": 6.4e+19, "conduction_bottom_at": "near k = (0, 0, 0.65)", "distance_to_the_next_conduction_band_eV": 0.0, "hole_mass_mₑ": 2.8, "hole_masses_by_direction_mₑ": {"along a": 1.9, "along c": 2.6, "along b": 6.5}, "hole_density_of_states_mass_mₑ": 7.2, "effective_density_of_valence_states_at_300_K_per_cm3": 4.8e+20, "valence_top_at": "near k = (0, 0.26, 0.58)", "distance_to_the_next_valence_band_eV": 0.0}, "ground_state": {"method": "r²SCAN", "program": "dft", "energy_above_hull_meV_per_atom": 34, "magnetic_order": "none"}, "notes_on_the_results": {"notes": ["HSE06 puts the valence top near k = (0, 0, 0.67), so the holes' masses may differ from these.", "The remaining notes are on the crystal's structure and ground state.", "The crystal lies 34 meV per atom above another structure of this formula, one built by analogy with a form of La₂CO₅, in space group C2/c."]}, "run_times": {"this_property": ["r²SCAN single point with band energies, 3 runs (16 atoms, 48 k-points): from 10 s (bands at 2 k-points) to 17 s (bands at 62 k-points) on 4 vCPUs (AMD EPYC), summing to 42 s.", "r²SCAN single point with band energies, 4 runs (16 atoms, 48 k-points): from 17 s (bands at 320 k-points) to 22 s (bands at 251 k-points) on 16 vCPUs (AMD EPYC), summing to 77 s.", "BoltzTraP2, band interpolation and Boltzmann transport (16 atoms, 6 bands, 556 irreducible k-points): 18 s on 4 vCPUs (Intel Xeon).", "Together these used 25 vCPU-minutes."]}}